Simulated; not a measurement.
{"formula": "GeSi", "space_group": "F-43m", "property": "a dopant's or impurity's charge states, levels and formation energy", "of": {"defect": "As on Si's site"}, "series": ["Guests on Si's site in GeSi (F-43m)", "As on Si's site in different crystals"], "results": {"r²SCAN": {"method": {"name": "r²SCAN supercell at one k-point, searched from several starting structures in PBEsol, corrected for its size, and set against HSE06's band edges, with the energies of the states that are stable or nearly so from a larger supercell of 128 atoms at four k-points", "program": "VASP 6.6.1 for the supercells and the alignment of the band edges, and our DFT code for the host's permittivities, gap in HSE06 and competing phases, with our own scripts for the search, the relaxations and the size correction", "known_error": "As it's run here, 16 levels of single donors were 0.12 eV from measured ones on average, or 39% of their mean depth. It gave no value for 4 more, which may be the harder ones. The tests of the method as it's run here weren't blind: the calculation, and our rules for which values count, were refined after results on those cases had been seen, though nothing was fitted to them. With earlier builds and no larger supercell, a blind test missed our pass mark on 20 donors, whose depths were 0.15 eV from measured ones on average (75% of the mean depth). Formation energies were checked only for 8 interstitial 3d metals in Si, and were 0.43 eV (16%) from measured ones on average, and mostly too low.", "formation_energies": "They are VASP's, all raised by 0.01 eV, which is our DFT code's difference from it on single points at a charge of +1, each with its own elements. That is because VASP's PAW files here are lighter."}, "values": {"host_band_gap_in_HSE06_eV": 1.09, "stable_charges": [1, 0], "further_charges_may_be_stable": true, "transition_levels": [{"charges": "+1/0", "above_valence_band_eV": null, "below_conduction_band_eV": null}], "formation_energy_with_fermi_level_at_valence_band_top_eV": {"+1": 0.03, "0": null}, "formation_energy_with_fermi_level_in_mid_gap_eV": 0.58, "growth_for_these_energies": {"favours_the_defect": "most", "chemical_potentials_from_elements_at_0_K_eV": {"As": -0.24, "Si": 0.0}, "in_equilibrium_with": ["the phases into which the crystal would decompose, in its place", "elemental Si", "solid SiAs (structure by analogy)"]}}, "bader_charges": {"method": "Bader's partition of r²SCAN's density in our DFT code, on VASP's structures and spins, in units of e. They are usually much smaller than formal charges.", "by_the_cell's_charge": {"+1": {"guest": -0.44, "atom_that_it_replaces": 0.34, "nearest_neighbours": [{"element": "Ge", "count": 4, "mean_charge": -0.17, "in_the_perfect_crystal": -0.34}]}}}, "second_code": {"method": "Our DFT code repeated the stable states in r²SCAN as single points on VASP's structures and spins, with its own PAW files and its own energies of the elements. It then searched each for a lower electronic state, with the spin free and the atoms held. The structures, the band edges, any change in a larger supercell and any hydrogen-like estimate are taken from the first calculation, so those aren't checked.", "formation_energy_from_the_elements_in_mid_gap": {"VASP_eV": 0.32, "dft_eV": 0.34, "difference_as_percent": 4.3}, "search_by_charge": {"+1": "It found no state more than 0.05 eV lower."}}}, "HSE06": {"method": {"name": "HSE06 supercell at one k-point, with the atoms relaxed from where r²SCAN left them after a search in PBEsol, and corrected for its size, with r²SCAN's changes of energy in a larger supercell of 128 atoms at four k-points", "program": "Our DFT code, after the semilocal runs in VASP 6.6.1, with our own scripts for the search, the relaxations and the size correction", "known_error": "As it's run here, 19 levels of single donors were 0.10 eV from measured ones on average, or 32% of their mean depth. It gave no value for 1 more, which may be the harder ones. The tests of the method as it's run here weren't blind: the calculation, and our rules for which values count, were refined after results on those cases had been seen, though nothing was fitted to them. With an earlier build of VASP, no larger supercell and the atoms held, a blind test missed our pass mark on 20 donors, whose depths were 0.13 eV from measured ones on average (59% of the mean depth)."}, "values": {"host_band_gap_eV": 1.09, "stable_charges": [1, 0], "transition_levels": [{"charges": "+1/0", "above_valence_band_eV": 1.09, "below_conduction_band_eV": 0.0, "doubt": "One of its states may have a widely spread carrier, so it is less sure"}]}, "second_code": {"method": "For a random sample, VASP repeated this study in HSE06 with its own PAW files, from the same structures of r²SCAN's, which it relaxed. It shares the host's gap, the step from the supercell's k-point to the valence-band top, the permittivity and r²SCAN's changes in a larger supercell. It tried only the spins that r²SCAN had, and made no search for a lower state.", "differences": "The charges that come out stable in the supercell, before any doubt of them, are +1, 0 in our DFT code, but +1 in VASP.", "formation_energy_from_the_elements_in_mid_gap": {"dft_eV": 0.31, "VASP_eV": 0.27, "difference_as_percent": -11.1}}}, "DD-RSH-CAM": {"method": {"name": "DD-RSH-CAM supercell at one k-point, with the atoms relaxed from where r²SCAN left them after a search in PBEsol, and corrected for its size, with r²SCAN's changes of energy in a larger supercell of 128 atoms at four k-points", "program": "Our DFT code, after the semilocal runs in VASP 6.6.1, with our own scripts for the search, the relaxations and the size correction", "known_error": "As it's run here, 20 levels of single donors were 0.15 eV from measured ones on average, or 50% of their mean depth, and mostly too deep. The tests of the method as it's run here weren't blind: the calculation, and our rules for which values count, were refined after results on those cases had been seen, though nothing was fitted to them. With an earlier build of VASP, no larger supercell and the atoms held, a blind test missed our pass mark on 17 donors, whose depths were 0.19 eV from measured ones on average (79% of the mean depth)."}, "values": {"host_band_gap_eV": 1.01, "stable_charges": [1, 0], "transition_levels": [{"charges": "+1/0", "above_valence_band_eV": 1.0, "below_conduction_band_eV": 0.01, "doubt": "One of its states may have a widely spread carrier, so it is less sure"}]}, "second_code": {"method": "For a random sample, VASP repeated this study in DD-RSH-CAM with its own PAW files, from the same structures of r²SCAN's, which it relaxed. It shares the host's gap, the step from the supercell's k-point to the valence-band top, the permittivity and r²SCAN's changes in a larger supercell. It tried only the spins that r²SCAN had, and made no search for a lower state.", "differences": "The charges that come out stable in the supercell, before any doubt of them, are +1, 0 in our DFT code, but +1 in VASP."}}}, "agreement": "The functionals r²SCAN, HSE06 and DD-RSH-CAM agree that this defect can turn positive (a donor level), and that it is stable at a charge of +1 and 0. A level counts here however deep it is, and needn't dope the crystal. Further charges may be stable in r²SCAN. The one level that can be compared is (+1/0): HSE06 and DD-RSH-CAM put it 100% and 99% of the way up their gaps, and differ by 1% of the gap. Levels that aren't settled in r²SCAN are left out of this comparison, and may differ more. These results aren't independent: the hybrids start from r²SCAN's structures and spins, or from each other's, and try no other charge, and r²SCAN takes HSE06's band edges.", "formation_energy_from_the_elements_in_mid_gap": {"about": "The guest comes from its element at 0 K, and any atom that it replaces returns to its own, so no compound limits their chemical potentials. The Fermi level is in the middle of HSE06's gap, and each method has its own lowest charge there. The elements have r²SCAN's structures and magnetic orders in each method, but for weak moments and moves worth under 0.05 eV, and any change that r²SCAN found in a larger supercell is added in each. Unless it's noted otherwise, the r²SCAN and rev-vdW-DF2 values are VASP's, shifted by our DFT code's difference from it on single points in r²SCAN. The HSE06 value comes from the same code and supercells as its levels, with no dispersion forces. The rev-vdW-DF2 value comes from single points in VASP on r²SCAN's structures and spins, at each charge within 0.5 eV of the lowest in r²SCAN. HSE06's and rev-vdW-DF2's formation energies haven't been checked against measurements.", "r²SCAN": {"program": "VASP, shifted towards our DFT code", "charge": 1, "energy_eV": 0.34}, "HSE06": {"program": "our DFT code", "charge": 1, "energy_eV": 0.31, "by_charge_with_fermi_level_at_valence_band_top_eV": {"+1": -0.24, "0": 0.85}}, "rev-vdW-DF2": {"program": "VASP, shifted towards our DFT code", "charge": 1, "energy_eV": 0.34}, "agreement": {"on_the_sign": "they agree", "spread_eV": 0.03, "spread_as_percent_of_the_mean_size": 9}}, "explaining_quantities": {"about": "These are for the first supercell, and the charges that came out stable, except those whose energy is only an estimate. Each functional relaxes from the last one's structure, and stops once it's predicted to gain under 8 meV more (16 in r²SCAN, after its first step), so distances may be a few hundredths of an Å off its own minimum, or still the last one's. One k-point can split bonds that should be equal, by as much as 6% for a soft centre in a narrow gap, and so a splitting of that size doesn't show a real distortion. A guest's move off its site may be false too. Orbitals are Kohn–Sham ones at the supercell's one k-point, which misses the band edges, and count from that functional's own valence-band top with no correction for the cell's charge, so they aren't transition levels. The nearest atoms needn't all be bonded.", "host_band_edges_on_r²SCAN's_structure_with_the_mean_potentials_aligned": {"r²SCAN": {"valence_band_top_eV": 0.0, "conduction_band_bottom_eV": 0.78}, "HSE06": {"valence_band_top_eV": -0.21, "conduction_band_bottom_eV": 0.89}}, "host_static_permittivity_in_r²SCAN_principal_values": [13.0, 13.0, 13.0], "r²SCAN": {"moments_and_shares": "within VASP's atomic spheres", "nearest_atoms_of_the_replaced_atom_Å": {"Ge": [2.4, 2.4, 2.41, 2.4]}, "by_charge": {"+1": {"no_atom_moved_in_this_functional": true, "nearest_atoms_Å": {"Ge": [2.49, 2.49, 2.49, 2.49]}, "guest_off_its_site_Å": 0.03, "largest_move_of_a_host_atom_Å": 0.11, "the_cell's_moment_μB": 0, "highest_filled_orbital": {"eV": -0.25, "percent_on_the_guest": 2}, "lowest_empty_orbital": {"eV": 1.02, "percent_on_the_guest": 16}}}}, "HSE06": {"moments_and_shares": "Hirshfeld's and Voronoi's, in our DFT code", "nearest_atoms_of_the_replaced_atom_Å": {"Ge": [2.4, 2.4, 2.41, 2.4]}, "by_charge": {"+1": {"no_atom_moved_in_this_functional": true, "nearest_atoms_Å": {"Ge": [2.49, 2.49, 2.49, 2.49]}, "guest_off_its_site_Å": 0.03, "largest_move_of_a_host_atom_Å": 0.11, "the_cell's_moment_μB": 0, "highest_filled_orbital": {"eV": -0.33, "percent_on_the_guest": 2}, "lowest_empty_orbital": {"eV": 1.41, "percent_on_the_guest": 7}}, "0": {"nearest_atoms_Å": {"Ge": [2.49, 2.49, 2.49, 2.49]}, "guest_off_its_site_Å": 0.02, "largest_move_of_a_host_atom_Å": 0.11, "the_cell's_moment_μB": 1, "moment_on_the_guest_μB": 0.1, "highest_filled_orbital": {"eV": 1.03, "percent_on_the_guest": 10}, "lowest_empty_orbital": {"eV": 1.48, "percent_on_the_guest": 5}}}}, "DD-RSH-CAM": {"moments_and_shares": "Hirshfeld's and Voronoi's, in our DFT code", "nearest_atoms_of_the_replaced_atom_Å": {"Ge": [2.4, 2.4, 2.41, 2.4]}, "by_charge": {"+1": {"no_atom_moved_in_this_functional": true, "nearest_atoms_Å": {"Ge": [2.49, 2.49, 2.49, 2.49]}, "guest_off_its_site_Å": 0.03, "largest_move_of_a_host_atom_Å": 0.11, "the_cell's_moment_μB": 0, "highest_filled_orbital": {"eV": -0.3, "percent_on_the_guest": 1}, "lowest_empty_orbital": {"eV": 1.33, "percent_on_the_guest": 6}}, "0": {"no_atom_moved_in_this_functional": true, "nearest_atoms_Å": {"Ge": [2.49, 2.49, 2.5, 2.5]}, "guest_off_its_site_Å": 0.01, "largest_move_of_a_host_atom_Å": 0.1, "the_cell's_moment_μB": 1, "moment_on_the_guest_μB": 0.08, "highest_filled_orbital": {"eV": 0.96, "percent_on_the_guest": 8}, "lowest_empty_orbital": {"eV": 1.39, "percent_on_the_guest": 4}}}}}, "structure": {"host": {"relaxed_in": "r²SCAN", "relaxed_by": "our DFT code", "cell": {"a": 5.547}, "sites": [["Ge", "4a", 0, 0, 0], ["Si", "4c", 0.25, 0.25, 0.25]], "starting_structure": "a calculated one from the Materials Project"}, "defect_in_r²SCAN": {"supercell_vectors_Å": [[-8.32, 0.0, 8.32], [0.0, 8.32, 8.32], [-8.32, 8.32, 0.0]], "the_16_nearest_atoms_from_the_guest_by_charge_Å": {"+1": [["Ge", -1.43, 1.46, 1.42], ["Ge", 1.42, 1.46, -1.43], ["Ge", 1.45, -1.42, 1.45], ["Ge", -1.45, -1.41, -1.45], ["Si", 2.79, -2.76, -0.02], ["Si", 0.01, -2.76, -2.79], ["Si", -0.02, -2.76, 2.79], ["Si", -2.79, -2.76, 0.01], ["Si", 2.78, 0.02, -2.78], ["Si", -2.78, 0.02, 2.78], ["Si", 2.79, 0.06, 2.79], ["Si", -2.79, 0.06, -2.79], ["Si", 2.78, 2.81, 0.02], ["Si", 0.02, 2.81, 2.78], ["Si", -2.79, 2.81, -0.03], ["Si", -0.03, 2.82, -2.79]]}}}, "notes": {"on all the methods": ["Charges from +1 to −1 were calculated, in a supercell of 54 atoms whose images lie 11.8 Å apart. There, at one mean-value k-point, away from Γ, VASP relaxed 19 defect structures with PBEsol, and then, with r²SCAN, the best at each charge that the defect held. A relaxation stops, often at its first step in the second functional, once it is predicted to gain under 4 meV more in the first or 8 meV in the second (16 after its first step), and that gain is counted. One that runs out of steps may have up to 50 meV left. The size correction (after Kumagai and Oba) uses a static permittivity of 13.0. Of the structures in PBEsol, 8 began from random distortions, at charges of +1 and 0. Where PBEsol left other forms near the best there, the lowest few were relaxed in r²SCAN too. That stage found no clearly lower state that is counted.", "Only the nearest neighbours are listed, so longer bonds may be left out.", "Every value leaves out spin–orbit coupling, which in r²SCAN narrows the host's gap by 0.06 eV (7%).", "The host was relaxed with its symmetry kept. On a coarser k-mesh that both codes took, VASP's gap with the supercell's PAW files differs from our DFT code's in HSE06 by +0.009 eV (+0.9%), and in DD-RSH-CAM by +0.058 eV (+5.8%). The conduction-band bottom is set by our DFT code's gap, so depths below it from VASP's cells would change by as much against VASP's own.", "DD-RSH-CAM's share of exact exchange comes from the electronic permittivity in r²SCAN, and wasn't made self-consistent. Fitted to the screening in the random-phase approximation on r²SCAN's bands, its inverse range is 1.22 Å⁻¹.", "The search can still miss a lower structure. In 91 settled defects of a random sample, twelve further random starting structures at each charge that they held lowered the least energy at some Fermi level by over 0.1 eV in 11, in r²SCAN's first supercell. The median of those falls was 0.4 eV (17% of the gap), and the largest 1.9 eV. Counting unstable charges too, 27 of 424 states fell by over 0.1 eV. This record's values include no such further random structures.", "To scale any error here, 0.1 eV is 9.1% of this crystal's gap in HSE06. The tests and other runs of ours that the methods' notes cite mostly used earlier builds of the programs."], "on r²SCAN": ["Aligned by the mean electrostatic potential, HSE06's valence-band top lies 0.21 eV below r²SCAN's, and its conduction-band bottom 0.11 eV above r²SCAN's, whose gap is 0.78 eV with the supercell's settings. Unless it is said below, a deep level stays put while those edges move, so its depth changes by that edge's shift.", "With r²SCAN, VASP also relaxed the states that are stable or nearly so in a larger supercell, of 128 atoms whose images lie 15.7 Å apart, and corrected them likewise. That changed their energies by 0.00 eV at +1 and −0.02 eV at 0. In that cell they and the perfect crystal were last relaxed with four k-points in place of one, which by itself changed their energies by up to 0.01 eV, except that a state with a trapped or a widely spread carrier kept one, and takes that change from a state without it. The results include those changes, while the structures are the first cell's. Any other charge takes the change of the nearest one that was repeated. Counting from the valence-band top, the first cell alone gave (+1/0) not settled.", "The level (+1/0) isn't settled: at a charge of 0, the search for a trapped electron found, as its lowest, one that has at most a quarter of its orbital on any one atom, and whose depth this method can't give. It isn't known whether the defect can turn negative.", "At a charge of +1, it has 4 Ge at 2.49 Å, where Si had 4 Ge at 2.40 Å.", "These energies put the crystal 14 meV per atom above its competing phases of other formulas, which is within the functional's error, so it is taken as level with them, which narrows the chemical potentials' range or fixes them.", "These further numbers aren't settled. By r²SCAN's own states, at +1, 0 and −1, (+1/0) lies 0.05 eV inside the conduction band. A carrier in a wide orbital is counted from its band edge there, and moves with it from r²SCAN to HSE06. The energy of an electron in a wide orbital depends on the cell. At its one k-point, the perfect crystal's lowest empty level lies 0.43 eV above the conduction-band bottom. At a charge of 0 the search for a trapped electron found one that is bound by 0.06 eV, but only 18% of it lies on its leading atom. The distortion that traps the electron costs 0.10 eV, so that its light would peak at 0.93 eV.", "These numbers aren't settled, and are only for information. With the Fermi level at the valence-band top, the formation energy came out at 1.10 eV or less at a charge of 0. A bound isn't a run's energy, but that of the next charge with a weakly bound carrier added.", "With the Fermi level at the valence-band top, the formation energy is 2.68 eV at a charge of −1. By these runs that charge is never stable, and in a larger cell the defect may not keep it.", "The chemical potentials rest on energies at 0 K in r²SCAN, by our DFT code, of the elements, the host and any competing phases, each relaxed within its symmetry and searched for lower magnetic states in small cells. Those phases were picked from lists of known and predicted crystals by earlier calculations and learned potentials' estimates, so one may have been missed. Unmeasured cells that seem to be only the host with a little of the guest weren't counted.", "The potentials depend on a compound of which our lists have no measured structure. If it isn't really so stable, the defect would usually cost less."], "on HSE06": ["Our DFT code then relaxed the perfect cell and three of the defect's structures in HSE06, on the same lattice. The perfect cell's atoms hardly moved. The valence-band top is the perfect cell's highest level, moved by HSE06's step from its k-point to the true top, and the gap of 1.1 eV is HSE06's by our DFT code.", "A carrier that is widely spread in r²SCAN isn't shown to be localised in the hybrid. Such an electron's level is less sure.", "At each structure's end our DFT code searched for a lower electronic state, with the net spin free. The atoms were held in that search, so it can miss a state that is lower only once they have moved. For the states that count it found none more than 0.03 eV lower.", "With r²SCAN, VASP also relaxed the states that are stable or nearly so in a larger supercell, of 128 atoms whose images lie 15.7 Å apart, and corrected them likewise. That changed their energies by 0.00 eV at +1 and −0.02 eV at 0. In that cell they and the perfect crystal were last relaxed with four k-points in place of one, which by itself changed their energies by up to 0.01 eV, except that a state with a trapped or a widely spread carrier kept one, and takes that change from a state without it. HSE06 wasn't run in that cell, and its energies at those charges are given the same changes. Any other charge takes the change of the nearest one that was repeated.", "As the Fermi level rises through the gap, the defect's charge goes from +1 to 0. (+1/0) lies 1.09 eV above the valence-band top and 0.00 eV below the conduction-band bottom. No negative state was found to be stable in the gap (though the crossing (0/−1) lies only 0.35 eV inside the conduction band).", "Counting from the valence-band top, the study from r²SCAN's energies, in the same gap, has (+1/0) not settled.", "At a charge of +1, it has 4 Ge at 2.49 Å, where Si had 4 Ge at 2.40 Å. At a charge of 0, with one unpaired electron and 54% of the atoms' spin on four Ge, one As and two Si, it has 4 Ge at 2.49 Å, where Si had 4 Ge at 2.40 Å.", "The defect's own relaxation in HSE06 gained 0.00 eV at +1, 0.01 eV at 0 and 0.01 eV at −1."], "on DD-RSH-CAM": ["Our DFT code then relaxed the perfect cell and three of the defect's structures in DD-RSH-CAM, on the same lattice. The perfect cell's atoms hardly moved. The valence-band top is the perfect cell's highest level, moved by DD-RSH-CAM's step from its k-point to the true top, and the gap of 1.0 eV is DD-RSH-CAM's by our DFT code. DD-RSH-CAM's share of exact exchange falls from 100% at short range to 8% at long range, which is the inverse of the crystal's electronic permittivity, and is half way between at 0.4 Å.", "A carrier is widely spread in the hybrid. Such an electron's level is less sure.", "At each structure's end our DFT code searched for a lower electronic state, with the net spin free. The atoms were held in that search, so it can miss a state that is lower only once they have moved. For the states that count it found none more than 0.03 eV lower.", "With r²SCAN, VASP also relaxed the states that are stable or nearly so in a larger supercell, of 128 atoms whose images lie 15.7 Å apart, and corrected them likewise. That changed their energies by 0.00 eV at +1 and −0.02 eV at 0. In that cell they and the perfect crystal were last relaxed with four k-points in place of one, which by itself changed their energies by up to 0.01 eV, except that a state with a trapped or a widely spread carrier kept one, and takes that change from a state without it. DD-RSH-CAM wasn't run in that cell, and its energies at those charges are given the same changes. Any other charge takes the change of the nearest one that was repeated.", "As the Fermi level rises through the gap, the defect's charge goes from +1 to 0. (+1/0) lies 1.00 eV above the valence-band top and 0.01 eV below the conduction-band bottom. No negative state was found to be stable in the gap (though the crossing (0/−1) lies only 0.31 eV inside the conduction band).", "Counting from the valence-band top, the study from r²SCAN's energies, in HSE06's gap of 1.1 eV, has (+1/0) not settled.", "At a charge of +1, it has 4 Ge at 2.49 Å, where Si had 4 Ge at 2.40 Å. At a charge of 0, with one unpaired electron and 48% of the atoms' spin on five Ge, one As and two Si, it has 4 Ge at 2.49 Å, where Si had 4 Ge at 2.40 Å.", "The defect's own relaxation in DD-RSH-CAM gained 0.00 eV at +1, 0.00 eV at 0 and 0.00 eV at −1. At a charge of 0 a carrier has a wide orbital, which in so small a cell gains up to 0.14 eV too much by exchange with itself, so it may be bound that much less."]}, "run_times": ["HSE06 single point, with a search for lower states, in our DFT code (54 atoms): 113 s on 8 vCPUs (AMD EPYC).", "HSE06 relaxation, with a search for lower states, in our DFT code, 4 runs (54 atoms): 66 to 610 s each on 8 vCPUs (AMD EPYC, Intel Xeon).", "HSE06 band edges of the host in our DFT code (2 atoms): 5 s on 16 vCPUs (AMD EPYC).", "DD-RSH-CAM single point, with a search for lower states, in our DFT code (54 atoms): 104 s on 8 vCPUs (AMD EPYC).", "DD-RSH-CAM relaxation, with a search for lower states, in our DFT code, 4 runs (54 atoms): 64 to 432 s each on 8 vCPUs (AMD EPYC, Intel Xeon).", "DD-RSH-CAM band edges of the host in our DFT code (2 atoms): 7 s on 16 vCPUs (AMD EPYC).", "HSE06 single point of a reference in our DFT code, 2 runs (2 atoms): 7 to 28 s each on 8 vCPUs (AMD EPYC).", "r²SCAN single point, with a search for lower states, in our DFT code, 2 runs (54 atoms): 26 to 49 s each on 8 vCPUs (AMD EPYC, Intel Xeon).", "r²SCAN single point of a reference in our DFT code, 2 runs (2 atoms): 2 to 5 s each on 8 vCPUs (AMD EPYC)."]}